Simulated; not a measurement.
{"formula": "Ta2Pt3Se8", "space_group": "Pbam", "property": "doping limits", "method": {"name": "r²SCAN supercells of the charged native defects, at one k-point, corrected for their size, and set against HSE06's band edges", "program": "VASP 6.6.1, with our DFT code for the band edges and the permittivity, and pydefect 0.10.1 for the correction", "known_error": "Where two crystals' limits differed by 0.75 eV or more, the one with the lower value had reached the higher measured carrier density in 26 of 26 p-type pairs, mostly against three oxides, and 36 of 47 n-type ones, and in wide gaps the limits can be too hopeful by 0.7 eV or more."}, "notes": ["The limits are from vacancies of Pt, Ta and Se; interstitial Pt, Ta and Se; the antisites Se on Ta, Se on Pt, Ta on Se, Ta on Pt, Pt on Se and Pt on Ta. Of the sites of Se, only three were calculated. Net charges are in brackets, with any spin. With its electrons paired, each is taken at its usual charges, or, if it has none, at growing charges of both signs, up to one that is too great for it, and beyond 4 only as far as its ions' full charges lead. Unpaired electrons are tried where one of those states has a level for them. A listed state needn't be the defect's stable one anywhere in the gap, and at a high charge may include carriers that the host traps beside it. The supercell has 78 atoms, and its images lie 10.8 Å apart. There, at one mean-value k-point, away from Γ, VASP relaxed 136 defect structures with PBEsol, and then, with r²SCAN, each defect's best at each charge that it held. A relaxation stops, often at its first step in the second functional, once it is predicted to gain under 4 meV more in the first or 8 meV in the second, and that gain is counted. One that runs out of steps may have up to 50 meV left. The size correction (after Kumagai and Oba) uses a static permittivity of 11.7 to 18.6 by axis.", "A limit is the Fermi level at which the first of these native defects costs nothing, and says nothing of whether a dopant dissolves or is shallow."], "structure": {"cell": {"a": 11.07, "b": 15.297, "c": 3.587}, "sites": [["Pt", "2a", 0, 0, 0], ["Pt", "4g", 0.1441, 0.2778, 0], ["Ta", "4h", 0.2006, 0.8749, 0.5], ["Se", "4g", 0.0308, 0.8418, 0], ["Se", "4g", 0.2216, 0.9996, 0], ["Se", "4h", 0.0667, 0.3747, 0.5], ["Se", "4h", 0.2347, 0.7085, 0.5]], "relaxed_in": "r²SCAN", "starting_structure": "a calculated one from the Materials Project"}, "values": {"host_band_gap_eV": 1.17, "p_type_limit_above_valence_band_eV": -0.24, "n_type_limit_below_conduction_band_eV": -0.55, "growth_for_these_limits": "the best for each doping"}, "ground_state": {"method": "r²SCAN", "program": "our DFT code", "energy_above_hull_meV_per_atom": 0, "magnetic_order": "none"}, "notes_on_the_results": {"notes": ["Aligned by the mean electrostatic potential, HSE06's valence-band top lies 0.25 eV below r²SCAN's, and its conduction-band bottom 0.06 eV above r²SCAN's, whose gap is 0.86 eV with the supercell's settings. These values leave out spin–orbit coupling, which narrows the ground state's gap by 0.05 eV. The chemical potentials are bounded by the crystal's competing phases, calculated in our DFT code with r²SCAN at 0 K. Any lower form of its own formula is ignored.", "p-type limit: −0.24 eV, counted from the valence-band top into the gap, and so inside the band. Only with the Fermi level there would Ta on Pt (3+) cost nothing. By HSE06's edges that is too near the edge to tell whether p-type doping is hindered. This is in the growth that favours p-type doping most, with chemical potentials, counted from the elements at 0 K, of −0.30 eV for Pt, −2.18 eV for Ta and −0.54 eV for Se, in equilibrium with solid PtSe₂ from the Materials Project and solid TaPt₃ from the Materials Project.", "In that growth, with the Fermi level at the valence-band top, the formation energies, in the order in which the donors would pin it, are 0.73 eV for Ta on Pt (3+), 0.84 eV for Ta on Pt (2+, spin 1/2), 2.96 eV for interstitial Ta (5+), 3.08 eV for interstitial Ta (4+, spin 1/2), 2.89 eV for interstitial Ta (3+, spin 1), 1.93 eV for interstitial Pt (2+), 4.93 eV for Ta on Se (5+), 2.38 eV for Se on Pt (2+), 4.94 eV for Ta on Se (4+, spin 1/2), 2.56 eV for the Se vacancy (2+), 3.92 eV for Ta on Se (3+), 4.07 eV for Se on Ta (3+), 1.40 eV for Ta on Pt (+), 1.57 eV for interstitial Pt (+, spin 1/2), 3.19 eV for interstitial Ta (2+, spin 3/2), 3.65 eV for Ta on Se (2+, spin 1/2), 3.79 eV for Se on Ta (2+, spin 1/2), 1.90 eV for Se on Pt (+, spin 1/2), 2.47 eV for the Se vacancy (+, spin 1/2), 3.18 eV for Se on Ta (+, spin 1), 3.92 eV for Ta on Se (+) and 4.14 eV for interstitial Ta (+, spin 1). Where a defect costs more at a greater charge, by these energies it never takes that charge with the Fermi level in the gap. Ta on Pt (3+) has 1 Pt at 2.49 Å, 4 Se at 2.53 Å and 2 Ta at 3.24 Å, where Pt had 4 Se at 2.45 Å and 2 Ta at 3.44 Å, and lies 0.7 Å off the site.", "n-type limit: −0.55 eV, counted from the conduction-band bottom into the gap, and so inside the band. Only with the Fermi level there would the Pt vacancy (2−) cost nothing. This is in the same growth.", "In that growth, with the Fermi level at the conduction-band bottom, the formation energies, in the order in which the acceptors would pin it, are 1.09 eV for the Pt vacancy (2−), 4.47 eV for the Ta vacancy (5−), 2.80 eV for Pt on Ta (3−), 3.84 eV for the Ta vacancy (4−, spin 1/2), 2.14 eV for Pt on Ta (2−, spin 1/2), 2.66 eV for interstitial Se (2−), 1.33 eV for the Pt vacancy (−, spin 1/2), 1.98 eV for the Se vacancy (−, spin 1/2), 2.23 eV for Pt on Ta (−, spin 1), 2.42 eV for interstitial Se (−, spin 1/2), 3.29 eV for Se on Ta (−) and 5.33 eV for Ta on Se (−). Where a defect costs more at a greater charge, by these energies it never takes that charge with the Fermi level in the gap. Around the Pt vacancy (2−), its 4 nearest Se (at first 2.45 Å away) move about 0.05 Å inwards.", "Interstitial Pt (4+), interstitial Pt (3+), Se on Pt (4+), Se on Pt (3+), Ta on Se (7+), Ta on Se (6+), Pt on Se (2+) and Pt on Se (+) are left out, since each doesn't hold that charge here, and takes electrons from the valence band or from distant atoms. The Se vacancy (2−), Se on Ta (3−), Se on Ta (2−), Se on Pt (2−), Se on Pt (−), Ta on Se (3−), Ta on Se (2−), Pt on Se (2−) and Pt on Se (−) are left out, since each doesn't hold that charge here, and gives electrons to the conduction band or to distant atoms. Whether a defect holds a charge was tested only in PBEsol or r²SCAN, so a state that is left out might be held with the Fermi level between r²SCAN's band edge and HSE06's. Both limits lie beyond r²SCAN's own band edges, so such a state could pin the Fermi level sooner. A hole or an electron in a wide orbital that is made of a band's own states is taken to move with that band's edge from r²SCAN to HSE06. The formation energies above include that change, which is 0.50 eV for the Se vacancy (2+), 0.25 eV for the Se vacancy (+, spin 1/2), 0.06 eV for interstitial Ta (+, spin 1), 0.25 eV for interstitial Ta (4+, spin 1/2), 0.50 eV for interstitial Pt (2+), 1.01 eV for Se on Ta (3+), 0.76 eV for Se on Ta (2+, spin 1/2), 0.50 eV for Se on Pt (2+), 0.50 eV for Ta on Se (3+), 0.50 eV for Ta on Se (5+), 0.76 eV for Ta on Se (4+, spin 1/2), 0.06 eV for the Se vacancy (−, spin 1/2), 0.24 eV for interstitial Se (2−), 0.12 eV for Ta on Se (−) and 0.12 eV for Pt on Ta (3−).", "The remaining notes are on the crystal's structure and ground state.", "At its size, the gap in r²SCAN is typically 20 to 40% too narrow, by our tests, and can be under half the real one."]}, "run_times": {"this_property": ["Our DFT code, r²SCAN single point (26 atoms, 20 k-points): 24 s on 4 vCPUs (AMD EPYC).", "Our DFT code, HSE06 single point with band energies (26 atoms, 24 k-points, bands at 2 k-points): 5.2 min on 32 vCPUs (AMD EPYC).", "Our DFT code, HSE06 single point (26 atoms, 24 k-points): 4.2 min on 32 vCPUs (AMD EPYC).", "Our DFT code, r²SCAN single point with band energies (26 atoms, 32 k-points, bands at 4 k-points): 42 s on 4 vCPUs (AMD EPYC).", "Our DFT code, r²SCAN DFPT Γ-point phonons, permittivity and Born charges with their ground state (26 atoms, 40 k-points, further k-points of its own for the field's response): 15 s on one H100 GPU.", "pydefect, finite-size charge corrections, 178 runs: 2 to 4 s each on 4 vCPUs, summing to 6.7 min.", "Its runs, timed or not, include those on the perfect crystal, and any on an element, but not those behind its hull of competing phases."]}}